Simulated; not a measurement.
{"formula": "WS2", "space_group": "P6_3/mmc", "property": "point defect", "of": {"defect": "Ni on W's site"}, "method": {"name": "r²SCAN+rVV10 supercell at one k-point, searched from several starting structures in PBEsol, corrected for its size, and set against HSE06's band edges, with the energies of the states that are stable or nearly so from a larger supercell of 114 atoms", "program": "VASP 6.6.1, with our DFT code for the band edges and the permittivity, and pydefect 0.10.1 for the correction", "known_error": "Twenty-nine levels of Ti to Cu, nearly all in tetrahedral semiconductors, were 0.2 eV from measured ones on average, but both in gaps of over 3.5 eV were 0.8 too high; formation energies were 0.5 eV off for Schottky and Frenkel pairs, nearly all in halides, and a like calculation of neutral oxygen vacancies was 0.8 eV off; those tests had no larger supercell."}, "notes": ["Charges from +2 to −4 were calculated, in a supercell of 54 atoms whose images lie 9.5 Å apart. There, at one mean-value k-point, away from Γ, VASP relaxed 42 defect structures with PBEsol, and then, with r²SCAN+rVV10, the best at each charge that the defect held. A relaxation stops, often at its first step in the second functional, once it is predicted to gain under 4 meV more in the first or 8 meV in the second, and that gain is counted. One that runs out of steps may have up to 50 meV left. The size correction (after Kumagai and Oba) uses a static permittivity of 5.4 to 13.3 by axis.", "The remaining notes are on the crystal's structure and ground state.", "The gap in r²SCAN+rVV10 is typically 20 to 30% too narrow, by our tests."], "caution": "Some of these results are doubtful; see the notes after them.", "values": {"host_band_gap_eV": 1.58, "stable_charges": [0, -1, -2], "transition_levels": [{"charges": "0/-1", "above_valence_band_eV": 0.7, "below_conduction_band_eV": 0.88}, {"charges": "-1/-2", "above_valence_band_eV": 1.3, "below_conduction_band_eV": 0.28}], "formation_energy_with_fermi_level_at_valence_band_top_eV": {"+2": 3.57, "+1": 3.12, "0": 3.08, "-1": 3.78, "-2": 5.08, "-3": 6.96, "-4": 8.82}, "formation_energy_with_fermi_level_in_mid_gap_eV": 2.99, "growth_for_these_energies": {"favours_the_defect": "most", "chemical_potentials_from_elements_at_0_K_eV": {"Ni": -0.78, "W": -2.15}, "in_equilibrium_with": ["solid NiS₂ from the Materials Project"]}, "unpaired_electrons": {"0": 0, "-1": 1, "-2": 0}, "capture_of_a_carrier": {"charge_before": 0, "captures": "electron", "zero_phonon_line_eV": 0.88, "relaxation_energy_eV": 0.08, "mean_phonon_energy_meV": 26, "huang_rhys_factor": 3.0, "classical_barrier_to_nonradiative_capture_eV": 2.06, "emission_peak_if_radiative_eV": 0.8, "emission_width_at_300_K_eV": 0.15}}, "structure": {"cell": {"a": 3.17, "c": 12.492}, "sites": [["W", "2c", "1/3", "2/3", 0.25], ["S", "4f", "1/3", "2/3", 0.6249]], "relaxed_in": "r²SCAN+rVV10", "starting_structure": "a measured one from the Crystallography Open Database"}, "ground_state": {"method": "r²SCAN+rVV10", "program": "our DFT code", "energy_above_hull_meV_per_atom": 0, "magnetic_order": "none"}, "notes_on_the_results": {"notes": ["Aligned by the mean electrostatic potential, HSE06's valence-band top lies 0.23 eV below r²SCAN+rVV10's, and its conduction-band bottom 0.20 eV above r²SCAN+rVV10's, whose gap is 1.15 eV with the supercell's settings. These values leave out spin–orbit coupling, which narrows the ground state's gap by 0.05 eV. Unless it is said below, a deep level stays put while those edges move, so its depth changes by that edge's shift.", "With r²SCAN+rVV10, VASP also relaxed the states that are stable or nearly so in a larger supercell, of 114 atoms whose images lie 13.8 Å apart, and corrected them likewise. That changed their energies by +0.23 eV at +1, +0.16 eV at 0, +0.18 eV at −1, +0.13 eV at −2 and +0.26 eV at −3. The results include those changes, while the structures, the relaxation that follows a capture and any other state's energy are the first cell's. Counting from the valence-band top, the first cell alone gave (+1/0) at 0.04 eV; (0/−1) at 0.68 eV; (−1/−2) at 1.35 eV. A still larger cell might move the formation energy by up to as much again, either way.", "No positive state was found to be stable in the gap (though the crossing (+1/0) lies only 0.04 eV inside the valence band).", "At a charge of −2, it has 4 S at 2.18 to 2.21 Å, where W had 6 S at 2.41 Å, and lies 0.6 Å off the site. At a charge of −1, with one unpaired electron and 66% of the atoms' spin on three W, it has 5 S at 2.19 to 2.42 Å, where W had 6 S at 2.41 Å, and lies 0.6 Å off the site. At a charge of 0, it has 5 S at 2.20 to 2.42 Å, where W had 6 S at 2.41 Å, and lies 0.6 Å off the site.", "At a charge of −4 it or the atoms near it can rearrange, but the best such structure that was found misses being stable by 0.58 eV where it comes nearest: it has 5 S at 2.17 to 2.56 Å, where W had 6 S at 2.41 Å, and lies 0.7 Å off the site.", "At a charge of 0 the defect can capture an electron from the conduction-band bottom, which frees 0.88 eV. The atoms then move, by 1.7 amu^½ Å in mass-weighted distance, and give 0.08 eV to phonons, so the emission peaks at 0.80 eV. By the forces that set off that motion, the phonons' mean energy is 26 meV, and so the Huang–Rhys factor is 3.0. That makes the band 0.11 eV wide at half its height in the cold, and 0.15 eV at 300 K. The two states' parabolas cross 2.1 eV up, which is the classical barrier to capture without light. Any error in HSE06's gap passes into these energies. Stiff modes rule the phonons' mean energy, so the Huang–Rhys factor is a lower bound. This isn't the light of a transition within Ni's own d or f shells, which wasn't calculated. In our tests in GaN, this method's emission peaks were 0.15 to 0.9 eV too low.", "Where Ni has a partly filled d or f shell, its levels are less sure, since r²SCAN misplaces such a shell. That near the conduction-band bottom, and at so high a charge, (−1/−2) may not lie in the gap at all, given the error of the correction for the cell's size. Not every starting structure settled in the search for a distortion that traps a hole at a charge of −2, so a lower state at a charge of −1 may have been missed.", "At a charge of +2, where it isn't stable, the last carriers may be the band's own, which only so small a cell holds near the defect. The size correction reaches 1.7 eV in the first supercell, so the energy at a charge of −4 is less sure. Only the nearest neighbours are listed, so longer bonds may be left out."]}, "run_times": {"this_property": ["Our DFT code, r²SCAN single point, 2 runs (6 atoms): 5 s (98 k-points) and 5 s (432 k-points) on 4 vCPUs (AMD EPYC).", "Our DFT code, r²SCAN single point with band energies, 4 runs (6 atoms): from 4 s (98 k-points, bands at 7 k-points) to 5 s (98 k-points, bands at 21 k-points) on 4 vCPUs (AMD EPYC), summing to 18 s.", "Our DFT code, HSE06 single point with band energies (6 atoms, 243 k-points, bands at 4 k-points): 33 s on 16 vCPUs (AMD EPYC).", "Our DFT code, r²SCAN DFPT Γ-point phonons, permittivity and Born charges with their ground state (6 atoms, 243 k-points, 243-point k-mesh for the density and further k-points of its own for the field's response): 18 s on 16 vCPUs (AMD EPYC).", "pydefect, finite-size charge corrections, 55 runs: 2 to 5 s each on 4 vCPUs, summing to 2.3 min.", "Its runs, timed or not, include those on the perfect crystal, and any on an element, but not those behind its hull of competing phases."]}}